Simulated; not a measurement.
{"formula": "Rb2NaCrCl6", "space_group": "Fm-3m", "property": "magnetocrystalline anisotropy and orbital moments", "method": {"name": "r²SCAN with spin–orbit coupling, in the projected form, by second variation", "program": "dft", "known_error": "On insulators with first-row d³ or high-spin d⁵ ions in our tests, it missed the measured anisotropy by up to 0.35 meV per magnetic atom. On eight of those in the DFT code, second variation missed by up to 0.13 meV, which was half of that crystal's measured value, and gave the wrong sign for one with a tiny anisotropy. r²SCAN has no unique form for spins that can tilt. On 60 random magnets with small cells, in the DFT code but with older PAW data and coarser k-meshes, the spin–orbit part in its multicollinear form, which we trust less, differed from the projected form's by a median of 21%, and had the other sign for 6. In the projected form, second variation came within 10% of self-consistent runs for 56 of the 58 of those that had both."}, "notes": ["Spin–orbit coupling is added to the collinear state by second variation. In r²SCAN the spin moments within atomic spheres are Cr ±2.68 μB. This calculation leaves out the U, so its moments and gap differ from the ground state's. Without spin–orbit coupling, and on a rough k-mesh, the gap is about 2.6 eV.", "The anisotropy is for 0 K, and includes the dipolar energy. We haven't tested the orbital moments against measurements.", "The remaining notes are on the crystal's structure and ground state.", "In our tests on five chlorides and bromides, the gap in r²SCAN with a U was up to 1.5 eV too narrow.", "r²SCAN+U+rVV10 can choose the wrong magnetic order, or give one to a crystal that really has none."], "caution": "Some of these results are doubtful; see the notes after them.", "structure": {"cell": {"a": 10.052}, "sites": [["Rb", "8c", 0.25, 0.25, 0.25], ["Na", "4a", 0, 0, 0], ["Cr", "4b", 0.5, 0.5, 0.5], ["Cl", "24e", 0.266, 0, 0]], "relaxed_in": "r²SCAN+U+rVV10 (U = 1 eV on Cr)", "starting_structure": "a calculated one from the Materials Project"}, "values": {"anisotropy_constant_MJ_per_m3": -0.0039, "anisotropy_energy_meV_per_magnetic_atom": -0.0062, "easy_plane_at_right_angles_to": "c", "direction_is_clear_of_the_known_error": false, "orbital_moments_μB": {"spins along c": {"Cr": -0.017}, "spins along a": {"Cr": -0.017}}}, "ground_state": {"method": "r²SCAN+U+rVV10", "program": "dft", "energy_above_hull_meV_per_atom": 0, "magnetic_order": "antiferromagnetic"}, "notes_on_the_results": {"notes": ["In the calculated order, spins are opposed in 2/3 of the Cr–Cr pairs at 7.11 Å and in none at 10.05 Å. The real crystal's pattern can be another.", "The spins come out lying in the plane at right angles to c. Along c they cost 0.0062 meV per magnetic atom more, so K = −0.0039 MJ/m³. K is less than semilocal functionals usually miss by in an insulator, so which direction is easier isn't settled. The order has less symmetry than the crystal, and this is for the domain whose spins are reversed by the shortest step along [011] and kept by that along [110].", "In meV per magnetic atom, the energy along a less that along c is made of +0.0000 from spin–orbit coupling in second variation and −0.0062 from the dipolar fields between the atoms (without a sample's shape). Half the change in each element's spin–orbit energy is Rb +0.0001, Na +0.0000, Cr +0.0006, Cl −0.0006. That splits what two elements cause together equally between them, and would add up to the first part if second order were exact.", "Orbital moments are means over a site's atoms, projected on orthogonalised (Löwdin) atomic orbitals, in second variation, and positive where parallel to the atom's spin.", "The dipolar part is summed over the spin density of the run without spin–orbit coupling. It leaves out each atom's field on itself, taking an atom to be all the points that lie nearest to it.", "In its projected form, r²SCAN sees the spin density only along the direction that is being tested, so a tilt of the spins away from that direction has no exchange field.", "By the DFT code's own check, second variation's spin–orbit part may be off even in sign, through terms of higher order in the coupling or too coarse a k-mesh.", "The finest k-mesh has 256 points, with a smearing of 0.05 eV. The directions are compared by their free energies at that smearing. The PAW data and the cutoff, of 528 eV, are the defaults of the DFT code.", "The remaining notes are on the crystal's structure and ground state.", "The spins lie 7.1 Å or more apart and hardly couple, so they would be paramagnetic at all but the lowest temperatures."]}, "run_times": {"this_property": ["r²SCAN single point (20 atoms, 32 k-points, spin-polarised): 23 s on 4 vCPUs (Intel Xeon).", "NumPy and SciPy, dipolar sum over the spin density: 21 s on 4 vCPUs (Intel Xeon).", "r²SCAN single point with force-theorem magnetic anisotropy, continued from the converged state, 2 runs (20 atoms, 32 k-points, spin-polarised): 88 s and 3.1 min (256-point k-mesh for the non-self-consistent bands) on 4 vCPUs (Intel Xeon).", "Together these used 21 vCPU-minutes."]}}